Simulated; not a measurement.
{"formula": "Pr2SiO4(CN2)", "space_group": "P-1", "property": "surface energy and band edges", "of": {"face": "(0 0 1)", "termination": "ON, with Pr at 0.27 Å beneath it as cut"}, "method": {"name": "r²SCAN on a slab, with HSE06 for the band edges that are marked so", "program": "our DFT code", "known_error": "In our tests on ten faces, ionisation energies were on average 0.4 eV off in HSE06 and 0.8 in r²SCAN, and up to 1.1 and 1.7 too low (MgO), and seven faces' affinities 0.3 and 0.4 eV off on average, and up to 0.9 and 1.2; the surface energy is untested."}, "notes": ["The band edges are the crystal's own, and leave out the face's states in the gap.", "The cut breaks 9.5 Pr–O (2.54 to 2.55 Å) and 4.8 Pr–N (2.69 Å) bonds per nm², for the two new faces together.", "The band edges leave out the 4f levels of Pr, which may really lie in the gap and set the ionisation energy or the affinity.", "The slab is bare and stoichiometric. A learned potential (PET-OMat) chose its cut and starting positions, from which r²SCAN relaxed it, with its middle held. A reconstruction may have been missed.", "The remaining notes are on the crystal's structure and ground state.", "Pr is calculated as trivalent, with its 4f electrons held in the core, so their moment and levels are left out. Its PAW file is pslibrary's, regenerated with an added f projector that was set by agreement with VASP.", "Pr's filled 4f level can really lie above the anions' bands, and narrow the gap greatly.", "The gap in r²SCAN is usually too narrow, unless a real 4f level lies inside it."], "caution": "Some of these results are doubtful; see the notes after them.", "values": {"surface_energy_J_per_m2": 0.68, "ionisation_energy_eV": 5.54, "electron_affinity_eV": 1.28, "ionisation_energy_hse06_eV": 6.07, "electron_affinity_hse06_eV": 0.97, "gap_at_face_eV": 4.11, "filled_surface_states_above_valence_top_eV": 0.15, "tensile_surface_stress_averaged_over_directions_N_per_m": 0.9, "outer_atoms_move_out_from_slab_middle_A": {"N": -0.08, "O": -0.01}}, "structure": {"cell": {"a": 6.485, "b": 6.746, "c": 6.784, "alpha": 86.23, "beta": 72.9, "gamma": 74.18}, "sites": [["Pr", "2i", 0.0455, 0.1786, 0.2149], ["Pr", "2i", 0.4362, 0.2637, 0.6696], ["Si", "2i", 0.457, 0.7988, 0.8126], ["C", "2i", 0.0637, 0.6786, 0.3052], ["O", "2i", 0.2252, 0.9836, 0.8852], ["O", "2i", 0.3632, 0.1111, 0.372], ["O", "2i", 0.3866, 0.6333, 0.697], ["O", "2i", 0.4116, 0.2728, 0.0182], ["N", "2i", 0.0217, 0.4334, 0.76], ["N", "2i", 0.1407, 0.7979, 0.3735]], "relaxed_in": "r²SCAN", "starting_structure": "a calculated one from the Materials Project", "slab": {"atoms": 60, "thickness_A": 19.4, "surface_cell": {"a": 6.49, "b": 6.75, "gamma": 74.2}}}, "ground_state": {"method": "r²SCAN", "program": "our DFT code", "energy_above_hull_meV_per_atom": 0, "magnetic_order_without_4f_moments": "none"}, "notes_on_the_results": {"notes": ["The surface stress isn't converged with thickness: a thinner slab gives 0.7 N/m."]}, "run_times": {"this_property": ["The learned potential PET-OMat, first guess at the structure, which DFT may not use (20 atoms): 12 s on 4 vCPUs (AMD EPYC).", "The learned potential PET-OMat, screening and relaxations of candidate slabs, 3 runs (at most 128 atoms): from 2.5 min (1 face) to 14 min (12 faces) on 16 vCPUs (AMD EPYC), summing to 20 min.", "Our DFT code, r²SCAN relaxation in a fixed cell, 6 runs (9 k-points, cell with vacuum): from 20 s (40 atoms, 7 steps) to 40 s (60 atoms, 7 steps) on 16 vCPUs (AMD EPYC), summing to 3.0 min.", "Our DFT code, r²SCAN single point, 6 runs (cell with vacuum): from 14 s to 22 s (both of those: 60 atoms, 12 k-points) on 16 vCPUs, summing to 1.8 min.", "Our DFT code, r²SCAN single point, 6 runs: from 16 s (20 atoms, 45 k-points) to 27 s (40 atoms, 4 k-points, cell with vacuum) on 4 vCPUs (AMD EPYC), summing to 2.1 min.", "Our DFT code, r²SCAN single point with band energies, 3 runs (60 atoms, bands at 20 k-points, cell with vacuum): from 40 s (12 k-points) to 46 s (9 k-points) on 16 vCPUs (AMD EPYC), summing to 2.1 min.", "Our DFT code, r²SCAN single point with band energies, 2 runs (20 atoms, bands at 1 k-point): 9 s (3×3×3 k-mesh) and 12 s (36 k-points) on 4 vCPUs (AMD EPYC).", "Our DFT code, HSE06 single point with band energies (20 atoms, 3×3×3 k-mesh, bands at 3 k-points): 2.0 min on 16 vCPUs (AMD EPYC).", "Our DFT code, HSE06 single point, 3 runs (40 atoms, 4 k-points, cell with vacuum): 5.5 to 9.0 min each on 16 vCPUs (AMD EPYC), summing to 20 min.", "Together these used 13 vCPU-hours.", "These runs were for 3 cuts of its faces together."]}}